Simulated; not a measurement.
{"formula": "La2RhGe", "space_group": "Amm2", "property": "relaxed structure and formation energy", "method": {"name": "r²SCAN", "program": "dft", "known_error": "On alloys and other crystals with few anions or none in our tests, it missed measured formation enthalpies by 0.05 eV per atom and volumes by 1.5% on average. Its competing phases and elements may have used any of our builds. Put on one zero, their energies agreed within 0.13 meV per atom in nine of ten, but about one magnetic run in fifty ended in another state."}, "notes": ["A learned potential took the relaxation's first steps, and DFT finished it. No distortion of lower symmetry was looked for, except any that an order of spins or orbitals brings, so the crystal may be unstable against one.", "The hull is built from a list of measured and predicted phases of these elements, in the same method. Most of those were relaxed by a learned potential and then loosely by DFT, which in a few left the potential's cell as it was.", "In our tests the cohesive energies of 22 transition metals missed by 0.4 eV per atom on average, and a compound carries its elements' errors in proportion.", "The states at the Fermi level are averaged over about 0.1 eV.", "A label such as La1 counts that element's sites, in the structure's order.", "The formation energy is relative to double hcp La, fcc Rh and diamond Ge.", "Our list of phases has no other structure of this formula, so none was compared."], "values": {"formation_energy_eV_per_atom": -0.853, "energy_above_hull_meV_per_atom": 71, "cohesive_energy_eV_per_atom": 5.15, "band_gap_eV": 0.0, "states_at_fermi_level_per_eV_per_atom": 0.91, "unenhanced_sommerfeld_coefficient_mJ_per_K2_per_mol_of_atoms": 2.14, "density_g_per_cm3": 7.4, "volume_Å3_per_atom": 25.43, "magnetic_order": "none", "dimensions_of_bonding": 3, "is_polar": true, "nearest_neighbours_Å": {"Rh–Ge": 2.67, "La–Rh": 2.93, "La–Ge": 3.1}, "neighbours": {"La1": "3 Rh (1 at 2.93 and 2 at 3.26 Å), 4 Ge at 3.20 Å and 6 La (2 at 3.72 and 4 at 3.85 Å)", "La2": "3 Ge (2 at 3.10 and 1 at 3.16 Å), 4 Rh at 3.15 Å and 6 La (2 at 3.72 and 4 at 3.85 Å)", "Rh": "2 Ge at 2.67 Å and 7 La (1 at 2.93, 4 at 3.15 and 2 at 3.26 Å)", "Ge": "2 Rh at 2.67 Å (108° apart) and 7 La (2 at 3.10, 1 at 3.16 and 4 at 3.20 Å)"}, "lowest_mixture_of_other_formulas": [{"formula": "La3RhGe2", "space_group": "Pnma", "share_of_atoms": 0.75, "formation_energy_eV_per_atom": -0.962, "structure_is_from": "Alexandria"}, {"formula": "LaRh", "space_group": "P6_3/mmc", "share_of_atoms": 0.25, "formation_energy_eV_per_atom": -0.812, "structure_is_from": "Alexandria"}], "energy_above_that_mixture_meV_per_atom": 71}, "structure": {"cell": {"a": 4.327, "b": 4.401, "c": 10.681}, "sites": [["La", "2a", 0, 0, 0], ["La", "2b", 0.5, 0, 0.2837], ["Rh", "2a", 0, 0, 0.7255], ["Ge", "2b", 0.5, 0, 0.5794]], "relaxed_in": "r²SCAN", "before_relaxation": {"source": "a calculated one from the Open Quantum Materials Database", "space_group": "Amm2", "cell": {"a": 4.285, "b": 4.321, "c": 11.008}, "sites": [["La", "2a", 0, 0, 0], ["La", "2b", 0.5, 0, 0.2793], ["Rh", "2a", 0, 0, 0.7187], ["Ge", "2b", 0.5, 0, 0.5722]]}}, "notes_on_the_results": {"notes": ["No lower state came from starting with parallel or opposed spins. The first, coarse run had moments, which died in the relaxation."]}, "run_times": {"relaxation_and_ground_state": ["The learned potential PET-MAD, first guess at the structure, which DFT may not use (4 atoms): 20 s on 4 vCPUs (Intel Xeon).", "r²SCAN single point, 15 runs: from 8 s (4 atoms, 320 k-points, light settings) to 31 s (8 atoms, 160 k-points, spin-polarised, light settings) on 4 vCPUs (AMD EPYC), summing to 4.2 min.", "r²SCAN single point, 2 runs (8 atoms, 192 k-points, spin-polarised, light settings): 16 to 24 s each on 16 vCPUs (AMD EPYC).", "r²SCAN relaxation, 3 runs (4 atoms): from 22 s (420 k-points, spin-polarised, 9 steps) to 41 s (2,048 k-points, 7 steps) on 16 vCPUs (AMD EPYC), summing to 85 s.", "r²SCAN single point with band energies (4 atoms, 480 k-points, bands at 351 k-points): 22 s on 4 vCPUs (AMD EPYC).", "Together these used 53 vCPU-minutes."]}}